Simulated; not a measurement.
{"formula": "Ca6N2Se3", "space_group": "R-3c", "property": "large polarons", "method": {"name": "r²SCAN, by Fröhlich's model and Feynman's solution of it, from the band masses, the Born charges and the vibrations at Γ", "program": "dft", "known_error": "In our tests on six simple semiconductors and halides, the electrons' coupling lay within 20% of the value that follows from measurements in five (listed by Devreese, arXiv:cond-mat/0004497) and was half of it in CuCl (whose measured phonon we took from memory), and holes, edges of d or f bands and compounds of Pb, Bi or Po weren't tested."}, "notes": ["Spin–orbit coupling is left out. Where an edge is made of the levels of Se, other than s levels, it can change that carrier's mass severalfold, and the other values change with the mass.", "Masses are in electron masses, at the polar phonons' energy from each band edge, and α is the Fröhlich coupling. The model leaves out short-range forces, which can trap a carrier whatever its α.", "The remaining notes are on the crystal's structure and ground state.", "The gap in r²SCAN is typically 20 to 30% too narrow, by our tests."], "values": {"electron_frohlich_coupling": 1.19, "electron_polaron_binding_meV": 50, "electron_polaron_mass_m_e": 0.36, "hole_frohlich_coupling": 2.05, "hole_polaron_binding_meV": 86, "hole_polaron_mass_m_e": 1.2, "mean_longitudinal_polar_phonon_meV": 41}, "structure": {"cell": {"a": 11.372, "c": 12.855}, "sites": [["Ca", "36f", 0.0219, 0.1667, 0.3822], ["N", "6a", 0, 0, 0.25], ["N", "6b", 0, 0, 0], ["Se", "18e", 0.3741, 0, 0.25]], "relaxed_in": "r²SCAN", "starting_structure": "a guess, made by putting other elements into another crystal's structure, and relaxing or resizing it with learned potentials"}, "ground_state": {"method": "r²SCAN", "program": "dft", "energy_above_hull_meV_per_atom": 0, "magnetic_order": "none"}, "notes_on_the_results": {"notes": ["ε∞ is 5.38 and ε₀ is 14.7, and 1/ε∞ − 1/ε₀, as a mean over directions, is 0.118. The longitudinal polar modes that screen most lie between 22 and 63 meV.", "Electrons, at Γ: the conductivity mass is 0.29, and α uses ⟨√m⟩² = 0.30. Summed over the polar modes, α is 1.19, and with a mean phonon of 41 meV the length √(ħ/2mω) is 17.6 Å. The polaron is bound by 50.2 meV, and its mass is 0.36.", "Holes, at Γ: the conductivity mass is 0.71, and α uses ⟨√m⟩² = 0.87. Summed over the polar modes, α is 2.05, and with a mean phonon of 41 meV the length √(ħ/2mω) is 10.4 Å. The polaron is bound by 85.9 meV, and its mass is 1.2. With the band's anisotropy, the coupling is taken to add to the polaron's mass as α = 2.63 would in a round band. By direction and band, the masses run from about 0.31 to 1.7 or more, so one mass stands for them only roughly."]}, "run_times": {"this_property": ["r²SCAN DFPT Γ-point phonons, permittivity and Born charges with their ground state (22 atoms, 54 k-points, further k-points of its own for the field's response): 1.7 min on 16 vCPUs (AMD EPYC).", "r²SCAN single point with band energies (22 atoms, 3×3×3 k-mesh, bands at 56 k-points): 17 s on 16 vCPUs (AMD EPYC).", "Together these used 32 vCPU-minutes."]}}